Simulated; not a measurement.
{"formula": "La3Zn3Al8", "space_group": "Immm", "property": "relaxed structure and formation energy", "method": {"name": "r²SCAN", "program": "dft", "known_error": "On alloys and other crystals with few anions or none in our tests, it missed measured formation enthalpies by 0.05 eV per atom and volumes by 1.5% on average. Its competing phases and elements may have used any of our builds. Put on one zero, their energies agreed within 0.13 meV per atom in nine of ten, but about one magnetic run in fifty ended in another state."}, "notes": ["A learned potential took the relaxation's first steps, and DFT finished it. No distortion of lower symmetry was looked for, except any that an order of spins or orbitals brings, so the crystal may be unstable against one.", "The hull is built from a list of measured and predicted phases of these elements, in the same method. Most of those were relaxed by a learned potential and then loosely by DFT, which in a few left the potential's cell as it was.", "The states at the Fermi level are averaged over about 0.1 eV.", "A label such as La1 counts that element's sites, in the structure's order.", "The formation energy is relative to double hcp La, hcp Zn and fcc Al.", "Our list of phases has no other structure of this formula, so none was compared."], "values": {"formation_energy_eV_per_atom": -0.4, "energy_above_hull_meV_per_atom": 87, "cohesive_energy_eV_per_atom": 3.61, "band_gap_eV": 0.0, "states_at_fermi_level_per_eV_per_atom": 0.39, "unenhanced_sommerfeld_coefficient_mJ_per_K2_per_mol_of_atoms": 0.92, "density_g_per_cm3": 4.77, "volume_Å3_per_atom": 20.61, "magnetic_order": "none", "dimensions_of_bonding": 3, "is_polar": false, "nearest_neighbours_Å": {"Zn–Al": 2.57, "Al–Al": 2.7, "La–Zn": 3.22, "La–Al": 3.24}, "neighbours": {"La1": "12 Al (4 at 3.27 and 8 at 3.35 Å) and 4 Zn at 3.59 Å", "La2": "4 Zn (2 at 3.22 and 2 at 3.27 Å) and 12 Al (8 at 3.24 to 3.25 and 4 at 3.73 to 3.74 Å)", "Zn1": "4 Al at 2.79 Å, 4 Zn at 3.18 Å and 4 La at 3.22 Å", "Zn2": "6 Al (2 at 2.57 and 4 at 2.75 Å), 2 Zn at 3.18 Å and 4 La (2 at 3.27 and 2 at 3.59 Å)", "Al1": "3 Al (2 at 2.70 and 1 at 2.80 Å), 3 Zn (2 at 2.75 and 1 at 2.79 Å) and 4 La (2 at 3.25, 1 at 3.27 and 1 at 3.73 Å) [1 more Al at 3.26 Å]", "Al2": "1 Zn at 2.57 Å, 4 Al (2 at 2.70, 1 at 2.72 and 1 at 2.80 Å) and 4 La (2 at 3.24 and 2 at 3.35 Å)"}, "lowest_mixture_of_other_formulas": [{"formula": "LaZnAl3", "space_group": "I4mm", "share_of_atoms": 0.357, "formation_energy_eV_per_atom": -0.472, "structure_is_from": "Alexandria"}, {"formula": "LaZn2Al2", "space_group": "I4/mmm", "share_of_atoms": 0.357, "formation_energy_eV_per_atom": -0.507, "structure_is_from": "the Materials Project"}, {"formula": "LaAl3", "space_group": "P6_3/mmc", "share_of_atoms": 0.286, "formation_energy_eV_per_atom": -0.481, "structure_is_from": "the Materials Project"}], "energy_above_that_mixture_meV_per_atom": 87}, "structure": {"cell": {"a": 4.43, "b": 10.195, "c": 12.779}, "sites": [["La", "2a", 0, 0, 0], ["La", "4i", 0, 0, 0.3167], ["Zn", "2d", 0.5, 0, 0.5], ["Zn", "4h", 0, 0.2233, 0.5], ["Al", "8l", 0, 0.278, 0.1275], ["Al", "8l", 0, 0.3665, 0.3345]], "relaxed_in": "r²SCAN", "before_relaxation": {"source": "a calculated one from the Alexandria database", "space_group": "Immm", "cell": {"a": 4.425, "b": 10.27, "c": 12.835}, "sites": [["La", "2a", 0, 0, 0], ["La", "4i", 0, 0, 0.3169], ["Zn", "2d", 0.5, 0, 0.5], ["Zn", "4h", 0, 0.2215, 0.5], ["Al", "8l", 0, 0.2772, 0.1304], ["Al", "8l", 0, 0.3683, 0.3351]]}}, "notes_on_the_results": {"notes": ["No lower state came from starting with parallel or opposed spins."]}, "run_times": {"relaxation_and_ground_state": ["The learned potential PET-MAD, first guess at the structure, which DFT may not use (14 atoms): 13 s on 4 vCPUs (AMD EPYC).", "r²SCAN single point, 4 runs (14 atoms): from 12 s (144 k-points, light settings) to 17 s (45 k-points, spin-polarised) on 4 vCPUs (AMD EPYC), summing to 54 s.", "r²SCAN single point, 10 runs: from 7 s (14 atoms, 135 k-points, spin-polarised, light settings) to 20 s (28 atoms, 96 k-points, spin-polarised, light settings) on 16 vCPUs (AMD EPYC), summing to 1.9 min.", "r²SCAN relaxation (14 atoms, 135 k-points, 5 steps): 11 s on 16 vCPUs (AMD EPYC).", "r²SCAN single point with band energies (14 atoms, 160 k-points, bands at 135 k-points): 12 s on 16 vCPUs (AMD EPYC).", "Together these used 42 vCPU-minutes."]}}